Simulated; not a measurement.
{"formula": "Bi3(TeO6)(BO3)", "space_group": "P6_3", "property": "relaxed structure and ground state", "method": {"name": "LDA", "program": "dft", "in_general": "The crystal is relaxed with density functional theory in a plane-wave PAW code, using LDA, the local density approximation, with spin. DFT starts from a learned potential's guess (PET-MAD or PET-OMat) where that lies near the starting structure, and from the starting structure too where the guess goes far. A few collinear magnetic orders are tried wherever a moment survives, and the relaxation keeps the starting symmetry unless such an order lowers it. All this is at 0 K, for perfectly ordered crystals, without zero-point energy, spin–orbit coupling, a Hubbard U or long-range dispersion forces.", "caveats": ["Spin–orbit coupling, which is left out, may narrow this gap. In our tests on 266 insulators with bismuth, pooled over methods from PBE and r²SCAN to hybrids and G₀W₀, it took 0.45 eV off the gap in the median, and up to 1.7.", "Its PAW files were made for PBE, and in tests two programs' LDA formation energies typically differed by 0.01 eV per atom, and by 0.02 in oxides."]}, "values": {"volume_Å3_per_atom": 13.4, "density_g_per_cm3": 8.05, "formation_energy_eV_per_atom": -1.725, "band_gap_eV": 2.75, "least_direct_gap_eV": 2.88, "magnetic_order": "none"}, "structure": {"cell": {"a": 8.71, "c": 5.711}, "sites": [["Bi", "6c", 0.0554, 0.3484, 0], ["B", "2a", 0, 0, 0.1852], ["Te", "2b", "1/3", "2/3", 0.5332], ["O", "6c", 0.0735, 0.1803, 0.6774], ["O", "6c", 0.1246, 0.5877, 0.7298], ["O", "6c", 0.2129, 0.7531, 0.3398]], "relaxed_in": "LDA", "starting_structure": "a measured one from the Crystallography Open Database", "before_relaxation": {"space_group": "P6_3", "cell": {"a": 8.751, "c": 5.898}, "sites": [["Bi", "6c", 0.0479, 0.3462, 0], ["B", "2a", 0, 0, 0.1819], ["Te", "2b", "1/3", "2/3", 0.5256], ["O", "6c", 0.0804, 0.1813, 0.6736], ["O", "6c", 0.126, 0.5853, 0.7111], ["O", "6c", 0.2135, 0.7536, 0.339]]}}, "measured": ["Measured at an unlisted temperature: a = 8.751 Å and c = 5.898 Å (Xia et al., Journal of the American Chemical Society, 2016; COD 4125285). The relaxed volume is 4.1% smaller. In the measured cell, the relaxed fractional coordinates put every atom within 0.09 Å of its measured place."], "notes_on_the_results": {"notes": ["Relaxed Bi₃(TeO₆)(BO₃): space group P6_3, 28 atoms in the primitive cell, 13.40 Å³ per atom, 8.05 g/cm³", "Neighbours: Bi has 7 O (6 at 2.24 to 2.42 and 1 at 2.99 Å) [1 more O at 3.10 Å]. B has 3 O at 1.37 Å. Te has 6 O (3 at 1.92 and 3 at 1.95 Å) [TeO₆ octahedron, angles 83 to 98°]. O1 has 1 B at 1.37 Å and 3 Bi (1 at 2.32, 1 at 2.41 and 1 at 2.99 Å). O2 has 1 Te at 1.95 Å and 2 Bi at 2.32 and 2.41 Å. O3 has 1 Te at 1.92 Å and 2 Bi at 2.24 and 2.42 Å. The shortest Bi–B distance is 3.02 Å and Bi–Te 3.33 Å.", "Formation energy: −1.725 eV per atom, from rhombohedral Bi (space group R-3m), α-rhombohedral B (space group R-3m), trigonal Te (space group P3_121) and O₂ molecules.", "Magnetism: no moments survive from a start with parallel spins.", "Band gap (LDA): 2.75 eV, indirect, from a point near k = (0, 0, 0.14) to a point near k = (0, 0, 0.42). The least direct gap is 2.88 eV, at a point near k = (0, 0, 0.08). Spin–orbit coupling, which is left out, may narrow this gap. In our tests on 266 insulators with bismuth, pooled over methods from PBE and r²SCAN to hybrids and G₀W₀, it took 0.45 eV off the gap in the median, and up to 1.7. Here k is in the reciprocal axes of the conventional cell."]}, "run_times": {"this_calculation": ["LDA single point, 2 runs (28 atoms): 47 s (175 k-points) and 70 s (36 k-points, spin-polarised) on 4 vCPUs (Intel Xeon).", "LDA relaxation (28 atoms, 36 k-points, 7 steps): 46 s on 4 vCPUs (Intel Xeon).", "LDA single point with band energies (28 atoms, 36 k-points, bands at 55 k-points): 44 s on 16 vCPUs (Intel Xeon).", "LDA single point with band energies (28 atoms, 36 k-points, bands at 13 k-points): 40 s on 4 vCPUs (Intel Xeon).", "Together these used 25 vCPU-minutes."]}}